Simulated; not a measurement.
{"formula": "BaYAgTe3", "space_group": "Cmcm", "property": "electronic permittivity and Born charges", "method": {"name": "HSE06 perturbation theory, with the ions held, on the structure from r²SCAN+rVV10", "program": "dft", "known_error": "In our tests of HSE06 on 19 crystals without moments, the electronic permittivity was typically 2% from the measured one, and at worst 35% too low."}, "notes": ["Those differ slightly, which adds to the error of any difference between the runs, and can by itself fail a check.", "The indices and the reflectance, at normal incidence, hold well below the gap and above the vibrations, and the polarisability is by Clausius and Mossotti's relation. A single permittivity is a mean over directions, and the single index and the reflectance follow from the mean electronic permittivity. The principal indices are listed lowest first, and the birefringence is their spread.", "Tensors have x along a and y in the plane of a and b, and a Born tensor is that of the atom at its site's listed position, with a row for each direction of the field. An element's sites are numbered in the structure's order.", "The structure's stability wasn't tested in HSE06.", "The values leave out spin–orbit coupling.", "The remaining notes are on the crystal's structure and ground state.", "r²SCAN+rVV10 puts Cu's and Ag's filled d levels too high, so such a compound's gap is typically 0.6 to 1.1 eV too narrow, and can close.", "With spin–orbit coupling a gap in r²SCAN+rVV10 is usually too narrow, so it needn't be nearer the real one than the gap without."], "caution": "Some of these results are doubtful; see the notes after them.", "structure": {"cell": {"a": 4.505, "b": 14.955, "c": 11.417}, "sites": [["Ag", "4c", 0, 0.4683, 0.25], ["Ba", "4c", 0, 0.7551, 0.25], ["Y", "4a", 0, 0, 0], ["Te", "4c", 0, 0.0797, 0.25], ["Te", "8f", 0, 0.3608, 0.0509]], "relaxed_in": "r²SCAN+rVV10", "starting_structure": "a measured one from the Crystallography Open Database"}, "values": {"electronic_permittivity": 7.53, "refractive_index": 2.74, "principal_refractive_indices": [2.66, 2.782, 2.789], "birefringence": 0.129, "reflectance_below_the_gap": 0.217, "electronic_polarisability_Å3_per_formula_unit": 31.5, "electronic_permittivity_tensor": [[7.78, 0, 0], [0, 7.07, 0], [0, 0, 7.74]], "born_charges_e": [{"site": "Ag", "mean": 0.63, "tensor": [[0.67, 0, 0], [0, 0.55, 0], [0, 0, 0.69]]}, {"site": "Ba", "mean": 2.98, "tensor": [[2.67, 0, 0], [0, 3.5, 0], [0, 0, 2.78]]}, {"site": "Y", "mean": 3.7, "tensor": [[4.38, 0, 0], [0, 2.54, -0.12], [0, 0.01, 4.19]]}, {"site": "Te1", "mean": -2.41, "tensor": [[-2.02, 0, 0], [0, -2.12, 0], [0, 0, -3.1]]}, {"site": "Te2", "mean": -2.45, "tensor": [[-2.85, 0, 0], [0, -2.24, 0.22], [0, 0.3, -2.28]]}]}, "ground_state": {"method": "r²SCAN+rVV10", "program": "dft", "energy_above_hull_meV_per_atom": 0, "magnetic_order": "none"}, "notes_on_the_results": {"notes": ["The field's k-mesh was a little too coarse. So HSE06's response is corrected by two thirds of the change that r²SCAN shows from that mesh to a converged one, since HSE06's electronic permittivity changed by about that share in our tests. Uncorrected, the mean electronic permittivity is 7.33.", "Where the gap without exact exchange is narrow or closed, as it is here, HSE06's electronic permittivity can be far off."]}, "run_times": {"this_property": ["HSE06 single point (12 atoms, 24 k-points): 29 s on 16 vCPUs (AMD EPYC).", "HSE06 DFPT permittivity and Born charges with their ground state (12 atoms, 24 k-points): 16 min on 32 vCPUs (AMD EPYC).", "r²SCAN DFPT permittivity and Born charges with their ground state (12 atoms, 24 k-points): 78 s on 16 vCPUs (AMD EPYC).", "r²SCAN DFPT permittivity and Born charges with their ground state (12 atoms, 81 k-points, 81-point k-mesh for the density and further k-points of its own for the field's response): 52 s on 16 vCPUs (AMD EPYC).", "Together these used 9.2 vCPU-hours."]}}